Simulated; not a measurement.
{"formula": "Cu2SeCl2", "space_group": "C2/c", "property": "electric field gradients and quadrupole couplings", "method": {"name": "r²SCAN", "program": "dft", "known_error": "In our tests on 74 crystals, 83 quadrupole couplings of various elements lay typically 10% from the measured ones, and within 25% four times in five, though small ones can be far off."}, "notes": ["The gradients are for atoms at rest. Vzz is the tensor's principal value of largest size. A coupling is the size of eQVzz/h, for the isotope's tabulated quadrupole moment Q (Stone, IAEA, INDC(NDS)-0833, 2021).", "The remaining notes are on the crystal's structure and ground state.", "r²SCAN binds monovalent Cu in halides too weakly against divalent Cu and the metal, by 0.3 to 0.5 eV for each Cu atom in our tests against measurement. So it makes the real CuCl, CuBr and CuI unstable, and halides with less Cu too stable."], "caution": "Some of these results are doubtful; see the notes after them.", "structure": {"cell": {"a": 12.042, "b": 5.744, "c": 6.151, "beta": 114.34}, "sites": [["Cu", "8f", 0.1111, 0.2372, 0.0427], ["Se", "4e", 0, 0.0522, 0.25], ["Cl", "8f", 0.1691, 0.4267, 0.7692]], "relaxed_in": "r²SCAN", "starting_structure": "a calculated one from the Alexandria database"}, "values": {"sites": {"Cu": {"Vzz_1e21_V_per_m2": -4.96, "asymmetry": 0.37, "Vzz_axis": "at 78° to its shortest bond (to Cl)", "isotope": "63Cu", "quadrupole_coupling_size_MHz": 26.4, "highest_NQR_line_MHz": 13.5}, "Se": {"Vzz_1e21_V_per_m2": 18.4, "asymmetry": 0.28}, "Cl": {"Vzz_1e21_V_per_m2": 13.2, "asymmetry": 0.98, "isotope": "35Cl", "quadrupole_coupling_size_MHz": 26.0, "highest_NQR_line_MHz": 15.0}}}, "ground_state": {"method": "r²SCAN", "program": "dft", "energy_above_hull_meV_per_atom": 34, "magnetic_order": "none"}, "notes_on_the_results": {"notes": ["By Löwdin's projections, Cu's d orbitals hold 9.62 electrons, and dxy + dx²−y² − (dxz + dyz)/2 − dz² is −0.27, with z along the axis of Vzz. These counts move charge from anions to cations, so they compare only between sites with like neighbours, and to about 0.03 electron. A positive imbalance makes Vzz more positive, but uneven p orbitals, which aren't counted, often outweigh it.", "At Se and Cl, a coarser mesh of k-points may change the gradient by up to a quarter, or by 0.04 × 10²¹ V/m² where it is small.", "Where the asymmetry is near 1, Vzz's sign and axis say little."]}, "run_times": {"this_property": ["r²SCAN single point with electric field gradients, 2 runs (10 atoms): 23 s (1,024 k-points) and 62 s (2,160 k-points) on 16 vCPUs (Intel Xeon).", "r²SCAN single point (10 atoms, 480 k-points): 17 s on 16 vCPUs (Intel Xeon).", "Together these used 27 vCPU-minutes."]}}